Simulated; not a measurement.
{"formula": "CuReF6", "space_group": "Cc", "property": "effective masses", "method": {"name": "r²SCAN without spin–orbit coupling or phonons, as the bare bands' conductivity masses, averaged over each edge's carriers at 300 K", "program": "The DFT code and BoltzTraP2 26.3.1"}, "notes": ["A carrier's mass is the harmonic mean over directions.", "The distance to the next band is the least at one k-point, among the states within 0.1 eV of the edge.", "A density-of-states mass is that of one band with both spins which would hold as many carriers.", "Spin–orbit coupling on its heavy atoms can change the masses markedly.", "The moments are held in their order, which a real crystal may have lost at 300 K. Another order, even of nearly the same energy, can halve or double a heavy mass.", "Coordinates of k are in the reciprocal axes of the conventional cell.", "The remaining notes are on the crystal's structure and ground state.", "The magnetic orders were compared without spin–orbit coupling, which is strong on Re, and can change which is lowest.", "r²SCAN can choose the wrong magnetic order, or give one to a crystal that really has none."], "caution": "Some of these results are doubtful; see the notes after them.", "structure": {"cell": {"a": 4.93, "b": 8.603, "c": 9.465, "beta": 90.9}, "sites": [["Cu", "4a", 0, 0.166, 0], ["Re", "4a", 0.0125, 0.4789, 0.7495], ["F", "4a", 0.1656, 0.3145, 0.8712], ["F", "4a", 0.1846, 0.3629, 0.3693], ["F", "4a", 0.2024, 0.0133, 0.3686], ["F", "4a", 0.3388, 0.4777, 0.6314], ["F", "4a", 0.3406, 0.1729, 0.1252], ["F", "4a", 0.3693, 0.1414, 0.6308]], "relaxed_in": "r²SCAN", "starting_structure": "a calculated one from the Alexandria database"}, "values": {"electron_mass_mₑ": 20, "electron_masses_by_direction_mₑ": {"at 8° from the normal to the bc plane": 11, "at 8° from c": 30, "along b": 46}, "electron_density_of_states_mass_mₑ": 14, "effective_density_of_conduction_states_at_300_K_per_cm3": 1.4e+21, "conduction_bottom_at": "near k = (0.45, 0.03, 0.41)", "distance_to_the_next_conduction_band_of_its_spin_eV": 0.0, "distance_to_the_conduction_bottom_of_the_other_spin_eV": 1.72, "hole_mass_mₑ": 6.2, "hole_masses_by_direction_mₑ": {"at 19° from c": 4.8, "along b": 6.2, "at 19° from the normal to the bc plane": 9.2}, "hole_density_of_states_mass_mₑ": 5.4, "effective_density_of_valence_states_at_300_K_per_cm3": 3.1e+20, "valence_top_at": "near k = (0.15, 0, −0.48)", "distance_to_the_next_valence_band_of_its_spin_eV": 0.0, "distance_to_the_valence_top_of_the_other_spin_eV": 1.38}, "ground_state": {"method": "r²SCAN", "program": "dft", "energy_above_hull_meV_per_atom": 0, "magnetic_order": "ferrimagnetic"}, "notes_on_the_results": {"notes": ["HSE06 puts the conduction bottom near k = (0.53, 0, −0.33), so the electrons' masses may differ from these.", "HSE06 puts the valence top at zone-boundary point k = (0, 0, 0.5), so the holes' masses may differ from these.", "The gap of these bands, 0.37 eV, is well under HSE06's, 2.15, but HSE06 can overstate the gaps of such compounds, so either may be the nearer.", "The remaining notes are on the crystal's structure and ground state.", "The crystal's relaxation began in space group P-31c with 16 atoms in the primitive cell, and didn't keep that symmetry.", "Without a U, the gap in r²SCAN of a compound with moments on an open d shell can be several times too narrow."], "on_the_method": {"known_error": "We have no test on magnets or on bands as narrow as its electrons' and holes', whose masses depend strongly on the functional, and whose real carriers often hop as small polarons."}}, "run_times": {"this_property": ["r²SCAN single point with band energies, 6 runs (16 atoms, 240 k-points, spin-polarised): from 36 s (bands at 2 k-points) to 1.7 min (bands at 320 k-points) on 16 vCPUs (Intel Xeon), summing to 6.7 min.", "BoltzTraP2, band interpolation and Boltzmann transport (16 atoms, 8 bands, 459 irreducible k-points): 10 s on 4 vCPUs (Intel Xeon).", "Together these used 1.8 vCPU-hours."]}}